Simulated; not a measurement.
{"material": "A free film of antipolar orthorhombic (Pbca) Hf0.5Zr0.5O2 with (210) faces, 8 layers of cations thick, at its crystal's own lattice, with 6 × (H2O taken up) on each face of the cell", "series": ["A free film of antipolar orthorhombic (Pbca) Hf0.5Zr0.5O2 with (210) faces, 8 layers of cations thick, at its crystal's own lattice, with both faces ended alike. What changes is the ending.", "A free film of a compound in the phase antipolar orthorhombic (Pbca) with (210) faces, 8 layers of cations thick, at its crystal's own lattice, with 6 × (H2O taken up) on each face of the cell. What changes is the compound.", "A free film of antipolar orthorhombic (Pbca) Hf0.5Zr0.5O2 with (210) faces, 8 layers of cations thick, at its crystal's own lattice, with n × (H2O taken up) on each face of the cell. What changes is the number n."], "method": "Plane-wave PAW DFT in VASP 6.6.1, with static nuclei and a 600 eV cutoff, on a neutral periodic film of Zr16Hf16O76H24 with 14 Å of vacuum and a dipole correction. It was cut from the crystal's r²SCAN+rVV10 structure (indexed on a cell of 10.024, 5.238 and 5.063 Å at 90.0°, 90.0° and 90.0°), with a face of 5.063 × 14.499 Å at 90.0°. Hf and Zr fill alternate planes, which cross the film. Energies are on a 2×1 k-mesh that is shifted off Γ. Levels are on a 2×2 one with Γ, which can miss a band's edge, and so are HSE06's energies, as differences from r²SCAN+rVV10's. One-shot HSE06 is HSE06's energy and levels on r²SCAN+rVV10's orbitals, without self-consistency. There is no vibrational energy, substrate or electrode. The learned potential PET-MAD, with an electrostatic term of ours, relaxed 1977 arrangements of a face on 1 cut of the crystal, with the inside held, and then 48 whole films. It also relaxed 10 starts made from the forms that like films take at another thickness or strain, in a smaller cell or in a like compound, or from its own with Hf and Zr exchanged. This film comes from such a start. With steps from PET-MAD, r²SCAN+rVV10 relaxed 8 structures, and this is the lowest that keeps the phase. The others ended +0.37, +0.40, +0.45, +0.46, +0.54, +0.59 and +0.60 eV from it. No larger cell was searched, and no other phase unless this film or a like one fell into it. Every atom was free, with no symmetry. The other functionals' values are single points on that structure and on its crystal's. By our own marks, a film keeps its phase if at most a twentieth of its middle layers' bonds break, as few are new, and as vectors they lie within 0.35 Å of the crystal's on average. A bond that moves by over 1.2 Å counts as broken.", "known_errors": ["r²SCAN+rVV10's adsorption energies of water, with no vibrations, against 10 heats measured on oxides' powders: 39% off on average (our mark is 25%), and 10 are too large in size; the changes between them are 59% off (mark 50%), and 26 of 33 go the right way. This missed our marks.", "r²SCAN+rVV10's adsorption energies of water and ammonia, with no vibrations, against 6 from thermal desorption off single faces of TiO2 and MgO: 24% off on average (our mark is 25%), and 5 are too large in size; the changes between them are 40% off (mark 50%), and 6 of 6 go the right way. This met our marks.", "r²SCAN+rVV10's surface energies with water, against 7 measured on powders: 62% off on average (our mark is 25%), and 0 are too large in size; the changes between them are 92% off (mark 50%), and 13 of 17 go the right way. This missed our marks.", "The crystals' ionisation energies in HSE06, one-shot or self-consistent, against 9 from photoemission on oxides and GaN: 7% off on average (our mark is 10%), and 3 are too large in size; the changes between them are 71% off (mark 50%), and 24 of 27 go the right way. This missed our marks.", "A search with twice the effort, from another seed, found a lower form, by over 0.02 J/m², in 3 of 34 films with an ending or moved ions that keep their phase. The largest gain was 0.09 J/m², or 8% of their mean surface energy.", "The records give the forms so found, but a film with no such start may have missed as much.", "With hydrogen on the faces, the levels depend on which of several nearly tied arrangements is lowest. In 33 of our first 94 watered films with several forms, those within 0.1 eV of each other differed by over 0.5 eV in the vacuum's step, and by up to 1.9 eV, or 30% of an ionisation energy.", "In PBEsol, Quantum ESPRESSO's energies for each area differ from VASP's by 1.1% on average, in 82 of our bare films.", "On average over the 306 of our bare Hf0.5Zr0.5O2 films that had both, one-shot HSE06 differs from self-consistent HSE06 by 0.2% in the energy for each area, +0.05 eV (+0.6%) in the ionisation energy and +0.13 eV (+2.4%) in the gap."], "thickness_at_the_crystal's_density_nm": 1.45, "r²SCAN+rVV10_phase": "Of the 156 bonds that its middle has as cut, it has broken 0, and it has made 0 new. As vectors they lie 0.03 Å from the crystal's. The coordination there is 6.8. So it keeps its phase.", "energies": {"about": "The film's energy over that of its crystal and the gases, for the area of its two faces, so it's their mean. The cell takes up 12 H2O, as free molecules at 0 K.", "surface_energy_J_per_m2": {"r²SCAN+rVV10": -0.287, "r²SCAN": -0.338, "PBEsol": -0.395, "LDA": -0.707, "one-shot HSE06": -0.227}, "the_compound's_usual_phase": "monoclinic (P2₁/c)", "the_film's_energy_over_that_phase's_crystal_and_the_gases_meV_per_cation": {"r²SCAN+rVV10": -60.3, "r²SCAN": -55.4, "PBEsol": -71.9, "LDA": -175.2, "one-shot HSE06": -10.0}, "its_own_crystal's_part_of_that_meV_per_cation": {"r²SCAN+rVV10": 22.0, "r²SCAN": 41.3, "PBEsol": 41.1, "LDA": 27.2, "one-shot HSE06": 55.1}, "coverage": "8.17 × (H2O taken up) per nm²", "energy_of_the_change_from_the_bare_film_eV": {"for": "each (H2O taken up)", "r²SCAN+rVV10": -1.719, "r²SCAN": -1.569, "PBEsol": -1.51, "LDA": -1.898, "one-shot HSE06": -1.378, "methods_agree_on_the_sign": "yes"}}, "r²SCAN+rVV10_stress": {"about": "The film's stress beyond its crystal's, as the mean of its two faces. It's positive where a face would shrink, and x is along the cell's first axis.", "surface_stress_N_per_m": {"xx": -0.34, "yy": 0.01, "xy": 0.0}}, "levels_eV": {"the_top's_vacuum_over_the_bottom's": {"r²SCAN+rVV10": -0.16, "r²SCAN": -0.16, "PBEsol": -0.15, "LDA": -0.14}, "about_the_edges": "Against the vacuum beside each face. The film's own edges are its last filled and first empty levels, wherever in the film they lie. The crystal's edges are those of the bulk, placed by the mean potential at the middle layers' cations, so they leave out surface states and confinement.", "the_film's_own_edges": {"r²SCAN+rVV10": {"top": {"ionisation_energy": 6.26, "electron_affinity": 1.69}, "bottom": {"ionisation_energy": 6.41, "electron_affinity": 1.84}, "gap": 4.57}, "one-shot HSE06": {"top": {"ionisation_energy": 7.02, "electron_affinity": 1.21}, "bottom": {"ionisation_energy": 7.17, "electron_affinity": 1.36}, "gap": 5.81}}, "the_crystal's_edges": {"r²SCAN+rVV10": {"top": {"ionisation_energy": 6.31, "electron_affinity": 1.76}, "bottom": {"ionisation_energy": 6.47, "electron_affinity": 1.92}, "gap": 4.55}, "one-shot HSE06": {"top": {"ionisation_energy": 7.07, "electron_affinity": 1.28}, "bottom": {"ionisation_energy": 7.23, "electron_affinity": 1.44}, "gap": 5.79}}, "change_in_the_crystal's_ionisation_energy_from_the_bare_film_as_the_faces'_mean": {"r²SCAN+rVV10": 0.07, "one-shot HSE06": 0.08, "methods_agree_on_the_sign": "yes"}}, "r²SCAN+rVV10_structure": {"about": "Coordinations are Hoppe's effective ones, with their weighted bond lengths. An anion's charge is Bader's, with its hydrogens'. A face's anions are those down to 1.2 Å under its outer layer of cations.", "space_group_within_0.05_A": "Pc", "its_cut_leaves_two_like_faces": true, "the_crystal": {"coordination": 6.9, "bond_A": 2.141, "bader_charge_e": 2.67, "anions": ["8 O on 3 cations at 2.11 Å, -1.33 e", "8 O on 4 cations at 2.18 Å, -1.34 e"]}, "layers_of_cations_from_the_top": {"coordination": [6.8, 6.8, 6.8, 6.9, 6.9, 6.8, 6.8, 6.8], "bond_A": [2.137, 2.14, 2.141, 2.142, 2.141, 2.142, 2.138, 2.14], "bader_charge_e": [2.68, 2.68, 2.67, 2.67, 2.67, 2.67, 2.67, 2.69]}, "spacings_between_them_A": [1.599, 2.032, 1.582, 2.048, 1.583, 2.03, 1.602], "their_changes_from_the_crystal's_percent": [2.5, -1.4, 1.4, -0.7, 1.5, -1.5, 2.7], "each_face's_anions_and_any_foreign_ones_inside": {"top": ["6 O on 3 cations at 2.10 Å, -1.32 e", "4 OH on 1 cation at 2.10 Å, -0.68 e", "2 OH on 2 cations at 2.19 Å, -0.70 e", "2 OH on 3 cations at 2.26 Å, -0.69 e", "2 OH2 on 1 cation at 2.20 Å, -0.01 e"], "bottom": ["6 O on 3 cations at 2.10 Å, -1.31 e", "4 OH on 1 cation at 2.10 Å, -0.68 e", "2 OH on 2 cations at 2.16 Å, -0.69 e", "2 OH on 3 cations at 2.27 Å, -0.69 e", "2 OH2 on 1 cation at 2.23 Å, -0.01 e"]}, "cell_A": [[5.063, 0.0, 0.0], [0.0, 14.499, 0.0], [0.0, 0.0, 31.5]], "fractional_positions": {"H": "0.5482 0.1845 0.7775; 0.9518 0.6845 0.7775; 0.5688 0.4767 0.7748; 0.9314 0.9767 0.7748; 0.5715 0.6246 0.7599; 0.9285 0.1246 0.7598; 0.3297 0.6973 0.7543; 0.1703 0.1973 0.7543; 0.1431 0.3554 0.7320; 0.3567 0.8554 0.7320; 0.1326 0.5841 0.7290; 0.3673 0.0841 0.7290; 0.6293 0.5234 0.2719; 0.8702 0.0235 0.2718; 0.6431 0.7489 0.2694; 0.8564 0.2489 0.2694; 0.6688 0.9111 0.2451; 0.8310 0.4110 0.2451; 0.0707 0.4846 0.2405; 0.4289 0.9846 0.2405; 0.0751 0.6344 0.2268; 0.4223 0.1345 0.2267; 0.4515 0.4223 0.2225; 0.0483 0.9223 0.2225", "O": "0.6769 0.5167 0.7579; 0.8233 0.0167 0.7578; 0.5314 0.6921 0.7561; 0.9685 0.1921 0.7561; 0.4646 0.1951 0.7506; 0.0354 0.6951 0.7506; 0.0053 0.3507 0.7109; 0.4945 0.8507 0.7109; 0.1396 0.5368 0.7069; 0.3603 0.0368 0.7068; 0.5130 0.3621 0.7014; 0.9869 0.8621 0.7014; 0.6365 0.6110 0.6789; 0.8633 0.1110 0.6789; 0.3727 0.2127 0.6678; 0.1271 0.7127 0.6678; 0.8760 0.2795 0.6406; 0.6239 0.7795 0.6406; 0.0006 0.4680 0.6387; 0.4992 0.9680 0.6387; 0.4982 0.4657 0.6381; 0.0016 0.9657 0.6381; 0.9984 0.6147 0.5931; 0.5013 0.1147 0.5931; 0.3700 0.3058 0.5923; 0.1298 0.8058 0.5923; 0.4985 0.6222 0.5903; 0.0013 0.1222 0.5903; 0.8700 0.3720 0.5635; 0.6297 0.8720 0.5635; 0.3754 0.4759 0.5524; 0.1244 0.9759 0.5524; 0.9965 0.2246 0.5250; 0.5032 0.7246 0.5250; 0.8746 0.5401 0.5244; 0.6251 0.0401 0.5243; 0.4973 0.2304 0.5228; 0.0024 0.7304 0.5228; 0.4989 0.3762 0.4777; 0.0008 0.8763 0.4777; 0.3675 0.5672 0.4772; 0.1321 0.0672 0.4772; 0.9997 0.3821 0.4754; 0.5000 0.8821 0.4754; 0.8687 0.6329 0.4486; 0.6309 0.1329 0.4486; 0.1215 0.2368 0.4373; 0.3782 0.7368 0.4373; 0.9951 0.4845 0.4102; 0.5045 0.9845 0.4102; 0.8783 0.8014 0.4093; 0.6214 0.3014 0.4093; 0.4952 0.4917 0.4073; 0.0044 0.9917 0.4073; 0.9967 0.6406 0.3625; 0.5029 0.1406 0.3625; 0.4993 0.6383 0.3619; 0.0004 0.1383 0.3619; 0.3717 0.8285 0.3609; 0.1279 0.3285 0.3609; 0.6304 0.3960 0.3330; 0.8691 0.8961 0.3330; 0.1281 0.4973 0.3217; 0.3715 0.9973 0.3217; 0.0112 0.7451 0.2997; 0.4883 0.2450 0.2997; 0.8685 0.0692 0.2947; 0.6309 0.5691 0.2947; 0.5004 0.7543 0.2897; 0.9991 0.2543 0.2897; 0.5378 0.4123 0.2493; 0.9619 0.9123 0.2493; 0.1733 0.5925 0.2443; 0.3252 0.0925 0.2443; 0.4672 0.9167 0.2433; 0.0326 0.4167 0.2433", "Hf": "0.7270 0.2369 0.7018; 0.7728 0.7369 0.7018; 0.2489 0.3478 0.6504; 0.2509 0.8478 0.6504; 0.7456 0.4971 0.5851; 0.7541 0.9971 0.5851; 0.2448 0.6097 0.5354; 0.2550 0.1097 0.5354; 0.7468 0.7583 0.4702; 0.7529 0.2583 0.4702; 0.2489 0.8698 0.4196; 0.2507 0.3698 0.4196; 0.7567 0.5191 0.3556; 0.7429 0.0191 0.3556; 0.2444 0.6299 0.3062; 0.2551 0.1299 0.3062", "Zr": "0.7436 0.4779 0.6953; 0.7562 0.9779 0.6953; 0.2563 0.5893 0.6452; 0.2435 0.0893 0.6452; 0.7481 0.2388 0.5815; 0.7517 0.7388 0.5815; 0.2463 0.3506 0.5307; 0.2535 0.8506 0.5307; 0.7446 0.4988 0.4659; 0.7551 0.9988 0.4659; 0.2463 0.6117 0.4159; 0.2534 0.1117 0.4159; 0.7495 0.7608 0.3510; 0.7501 0.2607 0.3510; 0.2734 0.3717 0.2987; 0.2262 0.8718 0.2987"}}, "run_times": ["a crystal's r²SCAN+rVV10 relaxation in VASP, with steps from PET-MAD, 2 runs (12 to 24 atoms): 255 to 538 s each on 16 vCPUs (AMD EPYC).", "a search of the faces with the learned potential PET-MAD, 5 runs (96 to 132 atoms): 440 to 2,648 s each on 16 vCPUs (AMD EPYC, Intel Xeon).", "a film's r²SCAN+rVV10 relaxation in VASP, with steps from PET-MAD, 12 runs (96 to 132 atoms): 927 to 2,470 s each on 32 vCPUs (AMD EPYC, Intel Xeon).", "relaxations with the learned potential PET-MAD, 4 runs (96 to 132 atoms): 58 to 171 s each on 8 vCPUs (AMD EPYC, Intel Xeon).", "a film's single points in VASP, in r²SCAN+rVV10, r²SCAN, PBEsol and the LDA, with Bader's charges by critic2, 2 runs (96 to 132 atoms): 1,832 to 3,221 s each on 32 vCPUs (AMD EPYC, Intel Xeon).", "a film's one-shot HSE06 single point in VASP, after one in r²SCAN+rVV10, 2 runs (96 to 132 atoms): 2,914 to 4,783 s each on 32 vCPUs (AMD EPYC).", "a crystal's single points in VASP, in r²SCAN+rVV10, r²SCAN, PBEsol and the LDA, with Bader's charges by critic2, 3 runs (12 to 24 atoms): 291 to 362 s each on 16 vCPUs (AMD EPYC, Intel Xeon).", "a crystal's one-shot HSE06 single point in VASP, after one in r²SCAN+rVV10, 2 runs (24 atoms): 251 to 497 s each on 16 vCPUs (AMD EPYC, Intel Xeon).", "a crystal's one-shot HSE06 single point in VASP, after one in r²SCAN+rVV10 (12 atoms): 210 s on 8 vCPUs (AMD EPYC).", "a molecule's r²SCAN+rVV10 relaxation in VASP, and its single points in the other functionals (3 atoms): 457 s on 16 vCPUs (AMD EPYC)."]}